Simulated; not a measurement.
{"formula": "Na2HgSe2", "space_group": "I4/mmm", "property": "orbital make-up of the electronic states", "method": {"name": "r²SCAN+rVV10, with Löwdin's projections of the states", "program": "our DFT code", "known_error": "In our tests on 61 crystals, our DFT code and VASP agreed within 0.05 eV on a centre and 1 point on a share nine times in ten, but another choice of orbitals often changes a share by 10 to 60% of itself, and typically moves a centre by 0.1 eV, or by 0.3 for an early metal's d and 0.7 for a metal's p."}, "notes": ["Our DFT code projects the states on free atoms' orbitals, made orthogonal by Löwdin's method, and our own script averages over energy, so counts and shares are approximate.", "A shell's centre is the mean energy of the middle 80% of its filled states, over all its element's atoms, and its marks are the means around their 10% and 90% points. Its count includes its share of the bonds, so a formally empty shell has one too.", "Energies are from the valence-band top, and states are counted down to −17 eV. A shell may have gaps between its marks, so its centre is a mean and needn't be a level. Weight in a distant band can pull a mark far out, and the centre too.", "The shares of the highest filled and the lowest empty state are means over any states that are degenerate with them. Those within 0.3 eV can differ, since a flatter band nearby can outweigh that state.", "These states are calculated without spin–orbit coupling, which would split Hg 5d and Se 4p.", "The remaining notes are on the crystal's structure and ground state.", "The gap in r²SCAN+rVV10 is typically 20 to 30% too narrow, by our tests.", "With spin–orbit coupling a gap in r²SCAN+rVV10 is usually too narrow, so it needn't be nearer the real one than the gap without."], "caution": "Some of these results are doubtful; see the notes after them.", "structure": {"cell": {"a": 4.204, "c": 16.246}, "sites": [["Na", "4e", 0, 0, 0.3345], ["Hg", "2a", 0, 0, 0], ["Se", "4e", 0, 0, 0.1494]], "relaxed_in": "r²SCAN+rVV10", "starting_structure": "a calculated one, made by putting other elements into a structure from the Materials Project or the Crystallography Open Database and relaxing it with the learned potential PET-OMat"}, "values": {"filled_shells": {"Hg 5d": {"electrons_per_atom": 9.9, "centre_eV": -7.01, "lower_mark_eV": -7.3, "upper_mark_eV": -6.7}, "Se 4p": {"electrons_per_atom": 5.1, "centre_eV": -1.58, "lower_mark_eV": -3.7, "upper_mark_eV": -0.4}}, "shares_within_0.3_eV_of_the_valence_band_top_percent": {"Se 4p": 96, "Hg 5d": 3, "the rest": 1}, "shares_within_0.3_eV_of_the_conduction_band_bottom_percent": {"Se 4p": 34, "Hg 5d": 5, "the rest": 61}, "shares_of_the_highest_filled_state_percent": {"Se 4p": 97, "Hg 5d": 3, "the rest": 1}, "shares_of_the_lowest_empty_state_percent": {"Se 4p": 28, "Hg 5d": 6, "the rest": 66}}, "ground_state": {"method": "r²SCAN+rVV10", "program": "our DFT code", "energy_above_hull_meV_per_atom": 38, "magnetic_order": "none"}, "notes_on_the_results": {"notes": ["The rest of the states lies in shells that aren't named, such as most elements' outer s, or in no orbital, as between the atoms. At the conduction-band bottom it is so large that the named shells are a poor description. Most metals' empty p shells aren't projected on, so their neighbours' counts and shares take in part of that weight.", "The remaining notes are on the crystal's structure and ground state.", "The crystal lies 38 meV per atom above another structure of this formula, one built by analogy with a form of Na₂HgS₂, in space group Pbca."]}, "run_times": {"this_property": ["Our DFT code, r²SCAN+rVV10 single point with density of states (5 atoms, 6×6×6 k-mesh, 14×14×14 k-mesh for the density of states): 7 s on 16 vCPUs (AMD EPYC)."]}}